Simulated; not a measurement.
{"formula": "Ti3TaAl2", "space_group": "P-3m1", "property": "relaxed structure and formation energy", "method": {"name": "r²SCAN", "program": "dft", "known_error": "On alloys and other crystals with few anions or none in our tests, it missed measured formation enthalpies by 0.05 eV per atom and volumes by 1.5% on average. Its competing phases and elements may have used any of our builds. Put on one zero, their energies agreed within 0.13 meV per atom in nine of ten, but about one magnetic run in fifty ended in another state."}, "notes": ["A learned potential took the relaxation's first steps, and DFT finished it. No distortion of lower symmetry was looked for, except any that an order of spins or orbitals brings, so the crystal may be unstable against one.", "The values with spin–orbit coupling rest on a further run, with no atom moved. All the others leave it out.", "The hull is built from a list of measured and predicted phases of these elements, in the same method. Most of those were relaxed by a learned potential and then loosely by DFT, which in a few left the potential's cell as it was.", "In our tests the cohesive energies of 22 transition metals missed by 0.4 eV per atom on average, and a compound carries its elements' errors in proportion.", "The states at the Fermi level are averaged over about 0.1 eV.", "A label such as Ti1 counts that element's sites, in the structure's order.", "The formation energy is relative to ω-Ti (lower in r²SCAN than its usual form), bcc Ta and fcc Al.", "Our list of phases has no other structure of this formula, so none was compared."], "structure": {"cell": {"a": 4.566, "c": 5.474}, "sites": [["Ti", "1a", 0, 0, 0], ["Ti", "2d", "1/3", "2/3", 0.2686], ["Ta", "1b", 0, 0, 0.5], ["Al", "2d", "1/3", "2/3", 0.7626]], "relaxed_in": "r²SCAN", "before_relaxation": {"source": "a guess, made by putting other elements into another crystal's structure, and relaxing or resizing it with learned potentials", "space_group": "P-3m1", "cell": {"a": 4.56, "c": 5.507}, "sites": [["Ti", "1a", 0, 0, 0], ["Ti", "2d", "1/3", "2/3", 0.2696], ["Ta", "1b", 0, 0, 0.5], ["Al", "2d", "1/3", "2/3", 0.7627]]}}, "values": {"formation_energy_eV_per_atom": -0.342, "energy_above_hull_meV_per_atom": 5, "cohesive_energy_eV_per_atom": 5.21, "band_gap_eV": 0.0, "states_at_fermi_level_per_eV_per_atom": 1.05, "unenhanced_sommerfeld_coefficient_mJ_per_K2_per_mol_of_atoms": 2.47, "density_g_per_cm3": 6.36, "volume_Å3_per_atom": 16.48, "magnetic_order": "none", "formation_energy_with_spin_orbit_eV_per_atom": -0.343, "band_gap_with_spin_orbit_eV": 0.0, "states_at_fermi_level_with_spin_orbit_per_eV_per_atom": 1.03, "dimensions_of_bonding": 3, "is_polar": false, "nearest_neighbours_Å": {"Ti–Al": 2.64, "Ti–Ta": 2.74}, "neighbours": {"Ti1": "2 Ta at 2.74 Å, 6 Al at 2.94 Å and 6 Ti at 3.02 Å", "Ti2": "5 Al (3 at 2.64, 1 at 2.70 and 1 at 2.77 Å), 3 Ta at 2.92 Å and 3 Ti at 3.02 Å", "Ta": "8 Ti (2 at 2.74 and 6 at 2.92 Å) and 6 Al at 3.00 Å", "Al": "8 Ti at 2.64 to 2.94 Å and 3 Ta at 3.00 Å"}, "shortest_distances_of_other_pairs_Å": {"Al–Al": 3.7}, "lowest_mixture_of_other_formulas": [{"formula": "TiTaAl", "space_group": "P6_3/mmc", "share_of_atoms": 0.5, "formation_energy_eV_per_atom": -0.349, "structure_is_by_analogy": true}, {"formula": "Ti3Al", "space_group": "P6_3/mmc", "share_of_atoms": 0.333, "formation_energy_eV_per_atom": -0.296, "structure_is_from": "the Materials Project"}, {"formula": "TiAl", "space_group": "P4/mmm", "share_of_atoms": 0.167, "formation_energy_eV_per_atom": -0.444, "structure_is_from": "the Materials Project"}], "energy_above_that_mixture_meV_per_atom": 5}, "notes_on_the_results": {"notes": ["The relaxed crystal is itself among the listed phases, one built by analogy with a form of Ti₃NbAl₂.", "No lower state came from starting with parallel or opposed spins. The relaxation ended with a net 0.09 μB in its cell of 6 atoms, which counts as only a trace, so the final run had no spin."]}, "run_times": {"relaxation_and_ground_state": ["The learned potential PET-MAD, first guess at the structure, which DFT may not use (6 atoms): 15 s on 4 vCPUs (AMD EPYC).", "r²SCAN single point, 14 runs: from 6 s (6 atoms, 448 k-points, light settings) to 25 s (12 atoms, 243 k-points, spin-polarised, light settings) on 4 vCPUs (AMD EPYC), summing to 2.8 min.", "r²SCAN single point, 3 runs (12 atoms, spin-polarised, light settings): from 12 s to 14 s (both of those: 224 k-points) on 16 vCPUs (AMD EPYC), summing to 38 s.", "r²SCAN relaxation, 2 runs (6 atoms, 448 k-points, spin-polarised, 5 steps): 13 to 14 s each on 16 vCPUs (AMD EPYC).", "r²SCAN single point with band energies (6 atoms, 525 k-points, bands at 231 k-points): 16 s on 4 vCPUs (AMD EPYC).", "r²SCAN single point with density of states (6 atoms, 243 k-points, 1,944-point k-mesh for the density of states): 11 s on 4 vCPUs (AMD EPYC).", "r²SCAN+SOC single point with density of states (6 atoms, 243 k-points, 1,944-point k-mesh for the density of states): 14 s on 16 vCPUs (AMD EPYC).", "Together these used 35 vCPU-minutes."]}}